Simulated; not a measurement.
{"formula": "Zr3C2", "space_group": "Fddd", "property": "relaxed structure and formation energy", "method": {"name": "r²SCAN", "program": "dft", "known_error": "On alloys and other crystals with few anions or none in our tests, it missed measured formation enthalpies by 0.05 eV per atom and volumes by 1.5% on average. Its competing phases and elements may have used any of our builds. Put on one zero, their energies agreed within 0.13 meV per atom in nine of ten, but about one magnetic run in fifty ended in another state."}, "notes": ["A learned potential took the relaxation's first steps, and DFT finished it. No distortion of lower symmetry was looked for, except any that an order of spins or orbitals brings, so the crystal may be unstable against one.", "The hull is built from a list of measured and predicted phases of these elements, in the same method. Most of those were relaxed by a learned potential and then loosely by DFT, which in a few left the potential's cell as it was.", "In our tests the cohesive energies of 22 transition metals missed by 0.4 eV per atom on average, and a compound carries its elements' errors in proportion.", "The states at the Fermi level are averaged over about 0.1 eV.", "A label such as Zr1 counts that element's sites, in the structure's order.", "The formation energy is relative to ω-Zr (lower in r²SCAN than its usual form) and graphite.", "Our list of phases has no other structure of this formula, so none was compared."], "structure": {"origin_choice": 2, "cell": {"a": 6.649, "b": 9.473, "c": 19.99}, "sites": [["Zr", "16e", 0.3645, 0.125, 0.125], ["Zr", "32h", 0.1182, 0.3653, 0.2051], ["C", "16g", 0.125, 0.125, 0.0424], ["C", "16g", 0.125, 0.125, 0.3747]], "relaxed_in": "r²SCAN", "before_relaxation": {"source": "a calculated one from the Open Quantum Materials Database", "space_group": "Fddd", "origin_choice": 2, "cell": {"a": 6.661, "b": 9.478, "c": 20.021}, "sites": [["Zr", "16e", 0.3649, 0.125, 0.125], ["Zr", "32h", 0.1182, 0.3659, 0.2053], ["C", "16g", 0.125, 0.125, 0.0422], ["C", "16g", 0.125, 0.125, 0.375]]}}, "values": {"formation_energy_eV_per_atom": -0.885, "energy_above_hull_meV_per_atom": 0, "cohesive_energy_eV_per_atom": 7.35, "band_gap_eV": 0.0, "states_at_fermi_level_per_eV_per_atom": 0.29, "unenhanced_sommerfeld_coefficient_mJ_per_K2_per_mol_of_atoms": 0.68, "density_g_per_cm3": 6.28, "volume_Å3_per_atom": 15.74, "magnetic_order": "none", "dimensions_of_bonding": 3, "is_polar": false, "nearest_neighbours_Å": {"Zr–C": 2.27}, "neighbours": {"Zr1": "4 C (2 at 2.29 and 2 at 2.37 Å) and 12 Zr at 3.18 to 3.46 Å", "Zr2": "4 C at 2.27 to 2.38 Å and 12 Zr at 3.18 to 3.58 Å", "C1": "6 Zr (2 at 2.28, 2 at 2.29 and 2 at 2.38 Å)", "C2": "6 Zr (2 at 2.27, 2 at 2.35 and 2 at 2.37 Å)"}, "lowest_mixture_of_other_formulas": [{"formula": "Zr6C5", "space_group": "C2/m", "share_of_atoms": 0.55, "formation_energy_eV_per_atom": -0.975, "structure_is_from": "Alexandria"}, {"formula": "Zr2C", "space_group": "Fd-3m", "share_of_atoms": 0.45, "formation_energy_eV_per_atom": -0.741, "structure_is_by_analogy": true}], "energy_above_that_mixture_meV_per_atom": -15}, "notes_on_the_results": {"notes": ["Through its 4 C, each Zr shares edges with 5 Zr, and corners with 10 Zr (Zr–C–Zr 93 to 180°).", "The relaxed crystal is itself among the listed phases, one from OQMD.", "No lower state came from starting with parallel spins.", "Its electrons could fill whole bands, but these overlap the next by at least 0.95 eV."]}, "run_times": {"relaxation_and_ground_state": ["The learned potential PET-MAD, first guess at the structure, which DFT may not use (20 atoms): 14 s on 4 vCPUs (Intel Xeon).", "r²SCAN single point, 2 runs (20 atoms): 19 s (96 k-points, light settings) and 33 s (32 k-points, spin-polarised) on 4 vCPUs (AMD EPYC).", "r²SCAN single point, 3 runs (20 atoms): from 14 s (288 k-points) to 17 s (96 k-points, spin-polarised, light settings) on 16 vCPUs (AMD EPYC), summing to 45 s.", "r²SCAN relaxation (20 atoms, 135 k-points, 5 steps): 17 s on 16 vCPUs (AMD EPYC).", "r²SCAN single point with band energies (20 atoms, 135 k-points, bands at 138 k-points): 30 s on 16 vCPUs (AMD EPYC).", "Together these used 29 vCPU-minutes."]}}